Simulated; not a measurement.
{"formula": "Ca2NiSi3", "space_group": "Fmmm", "property": "electric field gradients and quadrupole couplings", "method": {"name": "r²SCAN", "program": "our DFT code", "known_error": "In our tests on 74 crystals, 83 quadrupole couplings of various elements lay typically 10% from the measured ones, and within 25% four times in five, though small ones can be far off."}, "notes": ["The gradients are for atoms at rest. Vzz is the tensor's principal value of largest size. A coupling is the size of eQVzz/h, for the isotope's tabulated quadrupole moment Q (Stone, IAEA, INDC(NDS)-0833, 2021). A site's number counts its element's sites in the structure's order.", "The gradient at Ni is less sure than the known error says. In our repeats of gradients over 0.3 × 10²¹ V/m² that passed our other checks, our DFT code's and VASP's sizes differed by over a quarter at 17 of 48 sites of Ni and 12 of 44 of Ir, against 4% of all others."], "caution": "Some of these results are doubtful; see the notes after them.", "values": {"sites": {"Ca1": {"Vzz_1e21_V_per_m2": 0.97, "asymmetry": 0.94, "Vzz_axis": "along c", "isotope": "43Ca", "quadrupole_coupling_size_MHz": 0.958, "highest_NQR_line_MHz": 0.186}, "Ca2": {"Vzz_1e21_V_per_m2": 0.75, "asymmetry": 0.5, "Vzz_axis": "along a", "isotope": "43Ca", "quadrupole_coupling_size_MHz": 0.738, "highest_NQR_line_MHz": 0.154}, "Ni": {"Vzz_1e21_V_per_m2": 4.08, "asymmetry": 0.21, "isotope": "61Ni", "quadrupole_coupling_size_MHz": 16.0, "highest_NQR_line_MHz": 8.05}, "Si1": {"Vzz_1e21_V_per_m2": -2.68, "asymmetry": 0.04}, "Si2": {"Vzz_1e21_V_per_m2": -2.58, "asymmetry": 0.1}}}, "structure": {"cell": {"a": 7.957, "b": 8.69, "c": 13.783}, "sites": [["Ca", "8f", 0.25, 0.25, 0.25], ["Ca", "8h", 0, 0.2498, 0], ["Ni", "8i", 0, 0, 0.1669], ["Si", "8i", 0, 0, 0.3282], ["Si", "16n", 0.2418, 0, 0.0861]], "relaxed_in": "r²SCAN", "starting_structure": "a calculated one from the Alexandria database"}, "ground_state": {"method": "r²SCAN", "program": "our DFT code", "energy_above_hull_meV_per_atom": 8, "magnetic_order": "none"}, "notes_on_the_results": {"notes": ["At Ni, Si1 and Si2, a coarser mesh of k-points may change the gradient by up to a quarter, or by 0.04 × 10²¹ V/m² where it is small.", "Where the asymmetry is near 1, Vzz's sign and axis say little."]}, "run_times": {"this_property": ["Our DFT code, r²SCAN single point with electric field gradients, 2 runs (12 atoms): 12 s (400 k-points) and 14 s (864 k-points) on 16 vCPUs (AMD EPYC)."]}}